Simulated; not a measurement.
{"formula": "Bi2O2(SO4)", "space_group": "C2/c", "property": "Raman spectrum", "method": {"name": "harmonic modes at Γ, from force constants, Born charges and Raman tensors by perturbation theory in r²SCAN, with Placzek's formula for a powder's areas at 532 nm and 300 K, off resonance", "program": "The DFT code, with our own scripts for the modes, their symmetries and their areas", "known_error": "In our tests on 40 insulators, half of 110 measured Raman lines were met within 1.4%, and nine in ten within 7%; the line of largest area was the one that is measured strongest in 8 of 10 crystals (whose spectra we took from memory), and no efficiency was set against a measured one."}, "notes": ["Strongest means of largest area. Widths aren't calculated, and a narrow line may stand taller.", "Only a few kinds of bond are examined in naming a mode's motion, so it may also stretch others.", "The vibrations are calculated without spin–orbit coupling, which can shift them with such heavy atoms.", "The remaining notes are on the crystal's structure and ground state.", "With spin–orbit coupling a gap in r²SCAN is usually too narrow, so it needn't be nearer the real one than the gap without."], "caution": "Some of these results are doubtful; see the notes after them.", "structure": {"cell": {"a": 14.227, "b": 4.229, "c": 8.191, "beta": 106.66}, "sites": [["Bi", "8f", 0.1678, -0.0115, 0.0833], ["S", "4e", 0, 0.4499, 0.25], ["O", "8f", 0.0084, 0.246, 0.4006], ["O", "8f", 0.09, 0.3561, 0.7826], ["O", "8f", 0.248, 0.4735, 0.622]], "relaxed_in": "r²SCAN", "starting_structure": "a calculated one from the Open Quantum Materials Database"}, "values": {"lines_allowed_by_symmetry": 27, "strongest_line_cm-1": 75, "strongest_line_percent_of_area": 19, "strongest_line_efficiency_1e-9_per_cm_per_sr": 270, "total_efficiency_1e-9_per_cm_per_sr": 1400, "lines": [{"frequency_cm-1": 64, "symmetry": "Ag", "area_percent_of_strongest": 95, "kinetic_energy_and_motion": "Bi 100%"}, {"frequency_cm-1": 71, "symmetry": "Bg", "area_percent_of_strongest": "<1", "kinetic_energy_and_motion": "Bi 92%"}, {"frequency_cm-1": 75, "symmetry": "Ag", "area_percent_of_strongest": 100, "kinetic_energy_and_motion": "Bi 97%"}, {"frequency_cm-1": 79, "symmetry": "Bg", "area_percent_of_strongest": 4, "kinetic_energy_and_motion": "Bi 99%"}, {"frequency_cm-1": 119, "symmetry": "Bg", "area_percent_of_strongest": 6, "kinetic_energy_and_motion": "O 70%, S 24%; shifts SO₄ groups"}, {"frequency_cm-1": 137, "symmetry": "Ag", "area_percent_of_strongest": 48, "kinetic_energy_and_motion": "O 86%; turns SO₄ groups"}, {"frequency_cm-1": 139, "symmetry": "Bg", "area_percent_of_strongest": 12, "kinetic_energy_and_motion": "O 79%"}, {"frequency_cm-1": 142, "symmetry": "Bg", "area_percent_of_strongest": 1, "kinetic_energy_and_motion": "Bi 90%"}, {"frequency_cm-1": 148, "symmetry": "Ag", "area_percent_of_strongest": 40, "kinetic_energy_and_motion": "Bi 66%, O 29%"}, {"frequency_cm-1": 159, "symmetry": "Bg", "area_percent_of_strongest": 13, "kinetic_energy_and_motion": "O 83%"}, {"frequency_cm-1": 174, "symmetry": "Ag", "area_percent_of_strongest": 7, "kinetic_energy_and_motion": "O 54%, Bi 33%"}, {"frequency_cm-1": 235, "symmetry": "Bg", "area_percent_of_strongest": 2, "kinetic_energy_and_motion": "O 96%; turns SO₄ groups"}, {"frequency_cm-1": 274, "symmetry": "Ag", "area_percent_of_strongest": 47, "kinetic_energy_and_motion": "O 99%; stretches Bi–O"}, {"frequency_cm-1": 307, "symmetry": "Bg", "area_percent_of_strongest": "<1", "kinetic_energy_and_motion": "O 96%; stretches Bi–O"}, {"frequency_cm-1": 374, "symmetry": "Ag", "area_percent_of_strongest": 4, "kinetic_energy_and_motion": "O 100%; stretches Bi–O"}, {"frequency_cm-1": 384, "symmetry": "Bg", "area_percent_of_strongest": "<1", "kinetic_energy_and_motion": "O 98%; stretches Bi–O"}, {"frequency_cm-1": 415, "symmetry": "Ag", "area_percent_of_strongest": 15, "kinetic_energy_and_motion": "O 100%; stretches Bi–O"}, {"frequency_cm-1": 445, "symmetry": "Bg", "area_percent_of_strongest": 1, "kinetic_energy_and_motion": "O 97%; stretches Bi–O"}, {"frequency_cm-1": 460, "symmetry": "Ag", "area_percent_of_strongest": 4, "kinetic_energy_and_motion": "O 99%; bends SO₄ groups"}, {"frequency_cm-1": 475, "symmetry": "Ag", "area_percent_of_strongest": 6, "kinetic_energy_and_motion": "O 100%; bends SO₄ groups"}, {"frequency_cm-1": 580, "symmetry": "Ag", "area_percent_of_strongest": 3, "kinetic_energy_and_motion": "O 72%, S 28%; bends SO₄ groups"}, {"frequency_cm-1": 620, "symmetry": "Bg", "area_percent_of_strongest": 2, "kinetic_energy_and_motion": "O 80%, S 20%; bends SO₄ groups"}, {"frequency_cm-1": 628, "symmetry": "Bg", "area_percent_of_strongest": "<1", "kinetic_energy_and_motion": "O 78%, S 21%; bends SO₄ groups"}, {"frequency_cm-1": 993, "symmetry": "Ag", "area_percent_of_strongest": 43, "kinetic_energy_and_motion": "O 100%; stretches S–O symmetrically"}, {"frequency_cm-1": 1065, "symmetry": "Ag", "area_percent_of_strongest": 7, "kinetic_energy_and_motion": "O 58%, S 42%; stretches S–O antisymmetrically"}, {"frequency_cm-1": 1100, "symmetry": "Bg", "area_percent_of_strongest": 34, "kinetic_energy_and_motion": "O 54%, S 46%; stretches S–O antisymmetrically"}, {"frequency_cm-1": 1122, "symmetry": "Bg", "area_percent_of_strongest": 21, "kinetic_energy_and_motion": "O 55%, S 45%; stretches S–O antisymmetrically"}], "optical_modes_by_where_symmetry_allows_them": {"Raman": "13Ag + 14Bg", "infrared": "12Au + 12Bu"}, "mean_electronic_permittivity": 4.84}, "ground_state": {"method": "r²SCAN", "program": "dft", "energy_above_hull_meV_per_atom": 0, "magnetic_order": "none"}, "notes_on_the_results": {"notes": ["The line at 64 cm⁻¹ is 95% as strong as the strongest, so a small error could make them change places.", "In the vibration at 75 cm⁻¹, with the largest move of an atom taken as 0.1 Å, the first-order changes of length include −0.09 to +0.09 Å for Bi–O (2.24 to 2.65 Å long, and changing most at 2.37).", "For the three strongest lines, the sites with at least 15% of the kinetic energy are: Bi (97%) in the Ag line at 75 cm⁻¹; Bi (100%) in the Ag line at 64 cm⁻¹; O1 (41%) and O2 (39%) in the Ag line at 137 cm⁻¹. An element's sites are numbered in the structure's order.", "A separate calculation of its harmonic spectrum, by frozen waves, found no imaginary mode at its own wavevectors.", "The remaining notes are on the crystal's structure and ground state.", "Without spin–orbit coupling, a wide gap in r²SCAN of an oxide of Bi is typically within about 10% of the measured edge of absorption."]}, "run_times": {"this_property": ["r²SCAN DFPT Γ-point phonons, permittivity and Born charges with their ground state (18 atoms, 36 k-points, further k-points of its own for the field's response): 30 s on 16 vCPUs (AMD EPYC).", "r²SCAN DFPT Γ-point phonons with their ground state (18 atoms, 144 k-points): 60 s on 16 vCPUs (AMD EPYC).", "r²SCAN DFPT Raman tensors and χ⁽²⁾ with their ground state (18 atoms, 32 k-points, 108-point k-mesh for the density and further k-points of its own for the field's response): 94 s on 16 vCPUs (AMD EPYC).", "Together these used 49 vCPU-minutes."]}}